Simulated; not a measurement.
{"material": "Pnma GeSe(100) on P4₂/mnm SnO₂(101)", "family": "junctions of semiconductors and insulators", "design": {"substrate": "SnO2", "film": "GeSe", "fit": 1}, "method": "One abrupt interface between two stoichiometric slabs in vacuum, at 0 K, with the film strained to the substrate. Indices are on the axes of each space group's standard setting. Each crystal was relaxed beforehand in r²SCAN+rVV10 in VASP. The learned potential PET-MAD ranked its faces and endings, and with D3 chose the arrangement, and but for magnetic metals and some other magnets set the film's thinning and inner displacements and each slab's far face, which DFT holds as they are. r²SCAN+rVV10 in our DFT code (PAW, 480 eV, dipole correction) relaxed up to 6 Å on each side of the interface, and the same atoms of each slab alone, for up to three pairs of endings. The values are those of the pair with the highest work of separation less the cost of its two cuts, which is the potential's less what the bare slabs gain in DFT. Band edges are those of the unstrained bulk crystals in HSE06, plus any spin–orbit shift from r²SCAN in VASP, lined up by the atoms' potentials in each slab's middle, and followed to the interface along any field there.", "check_against_measurements": {"summary": "The valence offsets were compared with published measurements on 103 pairs, whatever face was measured, and the conduction offsets on 40, many of them derived from measured gaps. They were 0.91 and 0.93 eV off (root mean square). Half of the valence offsets were within 0.38 eV, but 19 missed by over 1 eV, and the worst by 3.9 eV. Sorted afterwards, those with a face that is said to be made neutral by a partly filled plane, or with a warning of a field, did no better than predicting no change, and those with a gap of over 6 eV were about 1.2 eV off. The work and the dipole are unchecked. About a fifth of the library was added after this comparison: most of its magnets, ordered alloys and semimetals, every crystal of over 24 atoms, and those with Pr, Nd or a noble gas.", "properties": {"valence offset": {"bar": "missed, with a mean error in a change of 0.92 eV, against a bar of 0.35 and 1.76 for predicting no change", "least_change_taken_as_resolved": "0.95 eV"}, "conduction offset": {"bar": "missed, with a mean error in a change of 0.70 eV, against a bar of 0.35 and 1.42 for predicting no change", "least_change_taken_as_resolved": "0.95 eV"}}}, "warnings": ["Nothing tests how far the two crystals would react in time, or whether this interface could be grown. Other faces, endings or oxygen contents can give very different values."], "caution": "Some of these results are doubtful; see the notes after them.", "substrate": {"formula": "SnO2", "space_group": "P4_2/mnm", "lattice_lengths_A": [4.752, 4.752, 3.205], "face": "(101)", "cells_in_the_ending": 1, "outer_planes_before_relaxing": "O₂, Sn₂ at 0.8 Å, O₂ at 1.6 Å, O₂ at 2.7 Å", "on_the_relaxed_bare_face": "each element's outermost atom lies at a depth of 0.0 Å for O and 0.9 Å for Sn", "hse06_gap_eV": 2.85, "r2scan_rvv10_gap_without_spin_orbit_coupling_eV": 1.75, "spin_orbit_coupling_included": true, "bare_ionisation_energy_eV": 8.71, "bare_electron_affinity_eV": 5.85}, "film": {"formula": "GeSe", "space_group": "Pnma", "lattice_lengths_A": [10.904, 3.785, 4.571], "face": "(100)", "cells_in_the_ending": 1, "outer_planes_before_relaxing": "GeSe, GeSe at 2.6 Å", "on_the_relaxed_bare_face": "each element's outermost atom lies at a depth of 0.0 Å for Ge and 0.2 Å for Se", "note": "The lattice lengths are the unstrained crystal's, and the bare levels the strained film's.", "hse06_gap_eV": 1.33, "r2scan_rvv10_gap_without_spin_orbit_coupling_eV": 1.04, "spin_orbit_coupling_included": true, "bare_ionisation_energy_eV": 5.03, "bare_electron_affinity_eV": 3.7}, "fit": "3 cells of GeSe(100) on 2 of SnO₂(101), with [001] along [010], in 54.5 Å² and 144 atoms; the film is strained by +4.0% and +0.9% in the plane and −1.4% along its normal", "values": {"valence_offset_eV": 2.74, "conduction_offset_eV": 1.21, "work_of_separation_J_per_m2": 0.72, "shortest_distance_across_A": 1.95, "interface_dipole_eV": -0.94, "alignment": "staggered (type II), with the lower conduction edge in SnO₂ and the higher valence edge in GeSe"}, "standard_errors": {"valence_offset_eV": 0.2, "conduction_offset_eV": 0.2, "interface_dipole_eV": 0.2}, "definitions": {"valence_offset_eV": "The film's valence edge less the substrate's.", "conduction_offset_eV": "The film's conduction edge less the substrate's.", "work_of_separation_J_per_m2": "The energy to part the interface into two relaxed slabs, with the film still strained.", "shortest_distance_across_A": "The shortest distance between an atom of the substrate and one of the film.", "interface_dipole_eV": "How far joining raises the film's levels against the substrate's, from where a common vacuum level puts them.", "standard_errors": "Rough allowances for tied endings, a field in a slab, charge in r²SCAN's bands or a semimetal's gap on the k-mesh. They aren't statistical, and leave out the method's own error."}, "search": ["the learned potential PET-MAD, with D3's dispersion, relaxed 32 placings, and has a work of separation of 0.64 J/m² for this one", "SnO₂ ends, before relaxing and in one cell of its face, in O₂, Sn₂ at 0.8 Å, O₂ at 1.6 Å, O₂ at 2.7 Å", "GeSe ends, before relaxing and in one cell of its face, in GeSe, GeSe at 2.6 Å"], "other_endings": [], "bonding": "shortest distance across 1.95 Å (Ge–O, the film's atom first); contacts within 1.17 times their covalent radii and 0.7 Å of both atoms' shortest: Ge–O 7.3 per nm² at 1.95–2.15 Å, Se–Sn 5.5 per nm² at 2.63–2.77 Å", "structure": {"cell_A": [[4.752, 0.0, 0.0], [0.0, 11.463, 0.0], [0.0, 0.0, 57.6]], "symbols": "O O Sn Sn O O O O Sn Sn O O O O Sn Sn O O O O Sn Sn O O O O Sn Sn O O O O Sn Sn O O O O Sn Sn O O O O Sn Sn O O O O Sn Sn O O O O Sn Sn O O O O Sn Sn O O O O Sn Sn O O O O Sn Sn O O O O Sn Sn O O Ge Se Se Ge Ge Se Se Ge Ge Se Se Ge Ge Se Se Ge Ge Se Se Ge Ge Se Se Ge Ge Se Se Ge Ge Se Se Ge Ge Se Se Ge Ge Se Se Ge Ge Se Se Ge Ge Se Se Ge Ge Se Se Ge Ge Se Se Ge Ge Se Se Ge", "substrate_atoms": 84, "positions_from_the_learned_potential_A": [[1.49, 3.85, 6.65], [0.88, 0.99, 6.65], [0.18, 5.09, 7.52], [2.19, 2.23, 7.52], [3.29, 0.51, 8.22], [3.84, 3.38, 8.22], [1.46, 2.03, 9.4], [0.92, 4.89, 9.4], [4.72, 3.22, 10.13], [2.41, 0.36, 10.13], [3.3, 4.43, 10.95], [3.82, 1.57, 10.95], [1.45, 0.23, 11.98], [0.92, 3.1, 11.98], [0.0, 1.44, 12.79], [2.38, 4.3, 12.79], [3.3, 2.64, 13.6], [3.83, 5.51, 13.6], [1.45, 4.17, 14.63], [0.92, 1.31, 14.63], [0.0, 5.38, 15.45], [2.38, 2.51, 15.45], [3.3, 0.85, 16.26], [3.83, 3.71, 16.26], [1.45, 2.38, 17.29], [0.92, 5.25, 17.29], [0.0, 3.58, 18.1], [2.38, 0.72, 18.1], [3.3, 4.79, 18.91], [3.83, 1.92, 18.91], [1.44, 0.61, 19.96], [0.9, 3.45, 19.99], [4.73, 1.79, 20.79], [2.38, 4.62, 20.78], [3.31, 3.0, 21.68], [3.81, 0.13, 21.61], [1.4, 4.5, 22.65], [0.97, 1.57, 22.66], [0.0, 11.34, 23.44], [2.33, 2.84, 23.52], [3.46, 1.23, 24.32], [3.67, 4.23, 24.32], [1.49, 9.58, 6.65], [0.88, 6.72, 6.65], [0.18, 10.82, 7.52], [2.19, 7.96, 7.52], [3.29, 6.24, 8.22], [3.84, 9.11, 8.22], [1.46, 7.76, 9.4], [0.92, 10.62, 9.4], [4.72, 8.95, 10.13], [2.41, 6.09, 10.13], [3.3, 10.16, 10.95], [3.82, 7.3, 10.95], [1.45, 5.96, 11.98], [0.92, 8.83, 11.98], [0.0, 7.17, 12.79], [2.38, 10.03, 12.79], [3.3, 8.37, 13.6], [3.83, 11.24, 13.6], [1.45, 9.9, 14.63], [0.92, 7.04, 14.63], [0.0, 11.11, 15.45], [2.38, 8.24, 15.45], [3.3, 6.58, 16.26], [3.83, 9.45, 16.26], [1.45, 8.11, 17.29], [0.92, 10.98, 17.29], [0.0, 9.32, 18.1], [2.38, 6.45, 18.1], [3.3, 10.52, 18.91], [3.83, 7.65, 18.91], [1.47, 6.28, 19.97], [0.94, 9.17, 19.94], [0.01, 7.48, 20.69], [2.36, 10.42, 20.7], [3.34, 8.76, 21.41], [3.77, 5.91, 21.64], [1.44, 10.2, 22.56], [0.88, 7.41, 22.57], [4.74, 5.77, 23.47], [2.43, 8.51, 23.15], [3.33, 7.16, 24.29], [3.71, 9.69, 24.18], [0.34, 10.7, 50.95], [2.04, 8.79, 50.7], [4.43, 10.71, 48.51], [2.73, 8.8, 48.26], [1.55, 10.71, 45.53], [4.61, 8.79, 45.23], [2.24, 10.7, 43.06], [3.93, 8.79, 42.76], [0.36, 10.69, 40.16], [2.05, 8.79, 39.85], [4.42, 10.69, 37.69], [2.74, 8.78, 37.39], [1.55, 10.71, 34.78], [4.61, 8.79, 34.48], [2.24, 10.7, 32.31], [3.93, 8.79, 32.01], [1.05, 10.68, 28.8], [2.59, 8.73, 28.91], [1.01, 10.73, 25.98], [3.97, 8.44, 25.78], [0.34, 3.06, 50.95], [2.04, 1.15, 50.7], [4.43, 3.06, 48.51], [2.73, 1.15, 48.26], [1.55, 3.06, 45.53], [4.61, 1.15, 45.23], [2.24, 3.06, 43.06], [3.93, 1.15, 42.76], [0.36, 3.05, 40.16], [2.05, 1.14, 39.85], [4.42, 3.05, 37.69], [2.74, 1.14, 37.39], [1.55, 3.06, 34.78], [4.61, 1.15, 34.48], [2.24, 3.06, 32.31], [3.93, 1.15, 32.01], [1.16, 3.02, 29.05], [2.7, 1.09, 29.16], [1.19, 2.77, 26.04], [3.84, 1.12, 26.2], [0.34, 6.88, 50.95], [2.04, 4.97, 50.7], [4.43, 6.89, 48.51], [2.73, 4.98, 48.26], [1.55, 6.88, 45.53], [4.61, 4.97, 45.23], [2.24, 6.88, 43.06], [3.93, 4.97, 42.76], [0.36, 6.87, 40.16], [2.05, 4.96, 39.85], [4.42, 6.87, 37.69], [2.74, 4.96, 37.39], [1.55, 6.88, 34.78], [4.61, 4.97, 34.48], [2.24, 6.88, 32.31], [3.93, 4.97, 32.01], [1.09, 6.88, 29.66], [2.66, 5.01, 29.09], [0.93, 6.29, 25.87], [3.95, 4.42, 26.22]], "relaxed_positions_A": [[1.49, 3.85, 6.65], [0.88, 0.99, 6.65], [0.18, 5.09, 7.52], [2.19, 2.23, 7.52], [3.29, 0.51, 8.22], [3.84, 3.38, 8.22], [1.46, 2.03, 9.4], [0.92, 4.89, 9.4], [4.72, 3.22, 10.13], [2.41, 0.36, 10.13], [3.3, 4.43, 10.95], [3.82, 1.57, 10.95], [1.45, 0.23, 11.98], [0.92, 3.1, 11.98], [0.0, 1.44, 12.79], [2.38, 4.3, 12.79], [3.3, 2.64, 13.6], [3.83, 5.51, 13.6], [1.45, 4.17, 14.63], [0.92, 1.31, 14.63], [0.0, 5.38, 15.45], [2.38, 2.51, 15.45], [3.3, 0.85, 16.26], [3.83, 3.71, 16.26], [1.45, 2.38, 17.29], [0.92, 5.25, 17.29], [0.0, 3.58, 18.1], [2.38, 0.72, 18.1], [3.3, 4.79, 18.91], [3.83, 1.92, 18.91], [1.44, 0.61, 19.94], [0.92, 3.45, 19.97], [4.74, 1.8, 20.81], [2.38, 4.63, 20.8], [3.32, 3.02, 21.68], [3.81, 0.14, 21.62], [1.39, 4.51, 22.64], [0.99, 1.59, 22.64], [0.03, 11.37, 23.45], [2.35, 2.86, 23.54], [3.48, 1.27, 24.32], [3.67, 4.27, 24.32], [1.49, 9.58, 6.65], [0.88, 6.72, 6.65], [0.18, 10.82, 7.52], [2.19, 7.96, 7.52], [3.29, 6.24, 8.22], [3.84, 9.11, 8.22], [1.46, 7.76, 9.4], [0.92, 10.62, 9.4], [4.72, 8.95, 10.13], [2.41, 6.09, 10.13], [3.3, 10.16, 10.95], [3.82, 7.3, 10.95], [1.45, 5.96, 11.98], [0.92, 8.83, 11.98], [0.0, 7.17, 12.79], [2.38, 10.03, 12.79], [3.3, 8.37, 13.6], [3.83, 11.24, 13.6], [1.45, 9.9, 14.63], [0.92, 7.04, 14.63], [0.0, 11.11, 15.45], [2.38, 8.24, 15.45], [3.3, 6.58, 16.26], [3.83, 9.45, 16.26], [1.45, 8.11, 17.29], [0.92, 10.98, 17.29], [0.0, 9.32, 18.1], [2.38, 6.45, 18.1], [3.3, 10.52, 18.91], [3.83, 7.65, 18.91], [1.46, 6.28, 19.94], [0.95, 9.17, 19.91], [0.01, 7.49, 20.7], [2.37, 10.43, 20.71], [3.33, 8.75, 21.41], [3.78, 5.91, 21.61], [1.41, 10.19, 22.5], [0.91, 7.4, 22.53], [4.74, 5.79, 23.46], [2.41, 8.54, 23.16], [3.36, 7.19, 24.24], [3.69, 9.72, 24.14], [0.5, 10.64, 50.96], [2.21, 8.73, 50.71], [4.59, 10.64, 48.52], [2.9, 8.73, 48.26], [1.71, 10.64, 45.54], [4.78, 8.72, 45.24], [2.4, 10.63, 43.07], [4.09, 8.73, 42.77], [0.53, 10.62, 40.17], [2.22, 8.72, 39.86], [4.59, 10.63, 37.7], [2.91, 8.71, 37.4], [1.71, 10.64, 34.79], [4.78, 8.72, 34.49], [2.4, 10.63, 32.32], [4.09, 8.73, 32.02], [1.03, 10.63, 29.91], [2.38, 8.72, 29.06], [1.05, 10.81, 25.82], [4.03, 8.56, 25.76], [0.5, 3.0, 50.96], [2.21, 1.09, 50.71], [4.59, 3.0, 48.52], [2.9, 1.09, 48.26], [1.71, 3.0, 45.54], [4.78, 1.08, 45.24], [2.4, 2.99, 43.07], [4.09, 1.09, 42.77], [0.53, 2.98, 40.17], [2.22, 1.08, 39.86], [4.59, 2.99, 37.7], [2.91, 1.07, 37.4], [1.71, 3.0, 34.79], [4.78, 1.08, 34.49], [2.4, 2.99, 32.32], [4.09, 1.09, 32.02], [1.01, 2.98, 28.97], [2.53, 1.04, 29.22], [1.14, 2.85, 26.04], [3.89, 1.1, 26.22], [0.5, 6.82, 50.96], [2.21, 4.91, 50.71], [4.59, 6.82, 48.52], [2.9, 4.91, 48.26], [1.71, 6.82, 45.54], [4.78, 4.9, 45.24], [2.4, 6.81, 43.07], [4.09, 4.91, 42.77], [0.53, 6.8, 40.17], [2.22, 4.9, 39.86], [4.59, 6.81, 37.7], [2.91, 4.89, 37.4], [1.71, 6.82, 34.79], [4.78, 4.9, 34.49], [2.4, 6.81, 32.32], [4.09, 4.91, 32.02], [1.02, 6.82, 29.91], [2.51, 4.95, 29.18], [0.97, 6.38, 25.82], [3.96, 4.53, 26.24]], "largest_force_eV_per_A": 0.019}, "notes_on_the_results": {"warnings": ["The slab of SnO₂ carries a field, by which its levels are put 0.24 eV lower at the interface than in its middle. The values are less sure for that.", "In r²SCAN's narrower gaps the two crystals' bands overlap, so charge that passes between them may make the offsets too small.", "The joined cell has rearranged, moving an atom of Se in GeSe by 1.7 Å, and another search could end elsewhere.", "The calculated cell of GeSe differs in shape from its measured one by over 5%, so the fit and the strains may not be the real crystal's."]}, "run_times": ["structure search with the learned potential PET-MAD and D3 (144 atoms): 268 s on 16 vCPUs (Intel Xeon).", "r²SCAN+rVV10 potentials and edges of a bulk crystal in our DFT code, 2 runs (6 to 8 atoms): 6 to 7 s each on 16 vCPUs (AMD EPYC, Intel Xeon).", "HSE06 band edges of a bulk crystal in our DFT code, 2 runs (6 to 8 atoms): 5 to 10 s each on 16 vCPUs (AMD EPYC).", "r²SCAN+rVV10 relaxation of a slab in our DFT code, 3 runs (60 to 144 atoms): 61 to 791 s each on 16 vCPUs (AMD EPYC).", "r²SCAN+rVV10 single point of a slab in our DFT code, 3 runs (60 to 144 atoms): 42 to 192 s each on 16 vCPUs (AMD EPYC)."]}